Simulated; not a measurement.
{"material": "amorphous Ga₈₃Zn₉Sn₈ oxide", "family": "amorphous oxide semiconductors", "design": {"base": "Ga", "second": "Zn", "second_percent": 9, "third": "Sn", "third_percent": 8, "fourth": null, "fourth_percent": 0}, "nominal_atomic_percent": {"Ga": 33.27, "O": 59.92, "Sn": 3.21, "Zn": 3.61}, "method": "One cell of this glass, which learned potentials quenched from the melt and DFT then relaxed. One cell's values scatter about the glass's. Springs kept the hot anions from pairing. So fast a quench leaves more disorder than a real glass has, and the composition may really crystallise or unmix. VASP then calculated the cells in r²SCAN+rVV10 at one k-point, without spin. A cell counts as relaxed if no force is over 0.15 eV/Å. A learned potential proposes how the ions follow a strain or a field, and directions in which it slides are pinned. That can leave one cell's modulus a fifth too high. The moduli are Voigt's averages, an upper bound. Neighbours are counted within 1.32 times the cation's usual distance to its three nearest anions, and their means are over the cations. The mean bond length averages each kind of bond's median. The formation energy is from the elements' crystals and molecules, whose runs had their own cutoff and k-meshes, with no correction. The electrons' responses are plain r²SCAN's. The spectrum is of independent electrons on a finer mesh, with the empty bands raised by HSE06's shift. Tauc's line is fitted where α is 30,000 to 200,000 per cm, and no gap is given where it ends well below the cells' lowest transitions. The index is at 633 nm, from ε∞ in a finite field, with that spectrum's dispersion.", "check_against_measurements": {"summary": "Against measurements on dense films and bulk glasses of oxides and oxynitrides, this method's mean error, and its root-mean-square error in a change, were: density 1% low and 5% (45 cases); Young's modulus 18% low and 21% (29 cases); index 1% high and 3% (34 cases); dielectric constant κ 3% low and 37% (76 cases); Tauc gap 13% low and 23% (31 cases, and 1 with no value). Over amorphous materials of all sorts, they were 1% high and 2% for 50 bond lengths, and 1% high and 13% for 53 coordination numbers. No formation energy or thermal conductivity was compared.", "properties": {"density": {"bar": "met", "least_change_taken_as_resolved": "12%"}, "Young's modulus": {"bar": "missed, with an error in a change of 21% (23% among films), against a bar of 11% and 64% for predicting no change", "least_change_taken_as_resolved": "26%"}, "refractive index": {"bar": "missed, with an error in a change of 4.1% among films, against a bar of 3.5% and 19% for predicting no change", "least_change_taken_as_resolved": "7%"}, "dielectric constant κ": {"bar": "missed, with an error in a change of 37% (45% among films), against a bar of 15% and 90% for predicting no change", "least_change_taken_as_resolved": "57%"}, "mean bond length": {"bar": "missed, with an error in a change of 2.7% among films, against a bar of 2% and 22% for predicting no change", "least_change_taken_as_resolved": "4%"}, "mean coordination number": {"bar": "missed, with an error in a change of 13% (15% among films), against a bar of 10% and 69% for predicting no change", "least_change_taken_as_resolved": "17%"}}}, "atoms_in_the_cell": {"Ga": 34, "O": 61, "Sn": 3, "Zn": 4}, "density_g_per_cm3": 5.195, "youngs_modulus_gpa": 109.46, "mean_coordination": 4.634, "mean_bond_length_angstrom": 1.911, "formation_energy_ev_per_atom": -1.933, "static_dielectric_constant": 10.639, "refractive_index": 1.883, "bulk_modulus_gpa": 94.346, "shear_modulus_gpa": 41.886, "electronic_dielectric_constant": 3.435, "hse06_gap_between_levels_at_gamma_ev": 3.225, "failures": [], "structure_from_the_learned_potential": {"cubic_cell_side_angstrom": 10.861, "positions_angstrom": {"Ga": [[10.569, 0.898, 5.879], [2.547, 7.342, 2.747], [5.969, 7.004, 10.242], [4.074, 10.392, 6.089], [10.005, 4.23, 6.407], [0.341, 3.65, 0.097], [6.644, 1.566, 8.425], [8.37, 4.893, 1.214], [1.148, 8.13, 0.113], [5.549, 9.344, 8.745], [8.493, 2.389, 3.785], [5.311, 9.106, 3.65], [2.512, 7.63, 6.323], [3.68, 5.028, 7.066], [9.98, 10.175, 0.603], [6.143, 1.177, 5.049], [7.855, 2.027, 0.644], [10.19, 7.545, 2.718], [8.532, 5.698, 4.314], [1.611, 4.901, 4.642], [5.645, 10.092, 1.12], [8.272, 10.372, 2.854], [1.332, 9.901, 4.267], [2.946, 5.78, 9.807], [0.344, 6.642, 8.247], [2.662, 2.148, 5.772], [7.098, 7.456, 6.718], [0.899, 1.759, 3.217], [1.483, 3.33, 8.076], [10.0, 8.341, 5.82], [7.109, 4.028, 6.375], [9.623, 2.193, 8.448], [8.623, 9.954, 8.28], [4.723, 1.798, 0.045]], "O": [[9.182, 5.849, 2.557], [4.079, 10.009, 7.889], [8.606, 3.088, 2.092], [1.915, 4.704, 0.193], [9.495, 6.888, 8.758], [1.426, 0.066, 2.722], [5.302, 4.753, 6.15], [1.737, 5.638, 2.846], [8.951, 9.489, 10.026], [5.859, 7.67, 5.362], [9.569, 4.412, 10.755], [9.591, 0.497, 7.569], [4.27, 1.319, 5.607], [5.655, 8.906, 10.551], [7.858, 5.856, 6.202], [4.34, 7.548, 3.26], [3.577, 0.371, 10.71], [1.503, 0.839, 5.203], [6.706, 5.384, 3.518], [1.582, 7.064, 9.535], [1.047, 8.126, 3.566], [3.413, 6.768, 7.661], [10.72, 2.564, 6.825], [7.598, 6.322, 10.793], [2.355, 3.943, 6.199], [6.775, 3.819, 0.693], [10.569, 9.968, 5.23], [9.235, 7.489, 4.412], [8.486, 3.808, 5.045], [5.652, 10.198, 5.128], [2.791, 9.237, 5.416], [0.317, 2.589, 9.449], [8.88, 0.602, 1.342], [2.977, 6.21, 5.162], [6.786, 9.34, 2.46], [7.895, 0.624, 4.26], [4.211, 4.749, 3.128], [4.196, 2.932, 1.375], [8.123, 1.911, 9.597], [6.756, 2.156, 6.641], [4.33, 10.179, 2.394], [0.665, 7.691, 6.741], [6.246, 0.986, 0.76], [6.382, 2.538, 3.804], [6.267, 7.648, 8.394], [2.336, 1.736, 7.626], [10.211, 1.787, 4.195], [3.043, 4.31, 8.668], [5.059, 2.05, 9.128], [0.313, 4.858, 7.857], [6.848, 10.573, 8.275], [0.957, 2.754, 1.59], [10.547, 7.331, 0.858], [4.522, 6.058, 10.615], [2.108, 3.108, 3.845], [9.62, 9.29, 2.272], [10.715, 5.199, 5.045], [8.582, 3.841, 7.756], [2.629, 8.203, 1.145], [0.811, 9.951, 0.003], [8.519, 8.69, 6.906]], "Sn": [[2.585, 4.006, 1.992], [5.023, 6.072, 4.493], [5.8, 3.802, 2.428]], "Zn": [[3.283, 0.74, 8.86], [2.602, 10.297, 1.284], [9.041, 7.605, 10.51], [8.811, 5.164, 9.141]]}}, "structure_relaxed_by_dft": {"cubic_cell_side_angstrom": 10.821, "positions_angstrom": {"Ga": [[10.511, 0.891, 5.849], [2.553, 7.319, 2.722], [5.949, 6.976, 10.229], [4.046, 10.375, 6.082], [9.949, 4.227, 6.387], [0.342, 3.643, 0.083], [6.614, 1.563, 8.399], [8.332, 4.883, 1.199], [1.166, 8.132, 0.087], [5.489, 9.305, 8.739], [8.449, 2.381, 3.767], [5.32, 9.045, 3.698], [2.519, 7.616, 6.319], [3.67, 5.005, 7.039], [9.967, 10.169, 0.604], [6.138, 1.157, 5.048], [7.832, 2.022, 0.639], [10.174, 7.493, 2.695], [8.511, 5.681, 4.293], [1.591, 4.904, 4.626], [5.636, 10.05, 1.167], [8.282, 10.313, 2.879], [1.326, 9.857, 4.241], [2.943, 5.769, 9.761], [0.32, 6.632, 8.217], [2.649, 2.153, 5.713], [7.066, 7.44, 6.7], [0.891, 1.745, 3.193], [1.475, 3.309, 8.029], [9.955, 8.31, 5.79], [7.079, 4.01, 6.358], [9.592, 2.181, 8.421], [8.571, 9.918, 8.257], [4.708, 1.791, 0.034]], "O": [[9.182, 5.813, 2.538], [4.008, 9.948, 7.877], [8.558, 3.102, 2.082], [1.906, 4.708, 0.192], [9.424, 6.898, 8.707], [1.4, 0.05, 2.679], [5.286, 4.723, 6.116], [1.727, 5.62, 2.828], [8.908, 9.476, 10.008], [5.836, 7.642, 5.32], [9.521, 4.378, 10.693], [9.552, 0.491, 7.537], [4.261, 1.33, 5.56], [5.622, 8.864, 10.549], [7.829, 5.839, 6.189], [4.342, 7.499, 3.224], [3.569, 0.351, 10.672], [1.497, 0.823, 5.165], [6.69, 5.363, 3.484], [1.59, 7.061, 9.473], [1.051, 8.078, 3.556], [3.443, 6.751, 7.652], [10.682, 2.563, 6.788], [7.585, 6.298, 10.77], [2.324, 3.941, 6.18], [6.727, 3.805, 0.655], [10.503, 9.935, 5.176], [9.171, 7.481, 4.378], [8.454, 3.798, 5.026], [5.658, 10.148, 5.177], [2.801, 9.197, 5.366], [0.33, 2.553, 9.416], [8.867, 0.621, 1.373], [2.98, 6.187, 5.156], [6.788, 9.28, 2.49], [7.885, 0.61, 4.282], [4.197, 4.716, 3.116], [4.167, 2.902, 1.379], [8.097, 1.886, 9.567], [6.741, 2.139, 6.616], [4.327, 10.155, 2.457], [0.667, 7.676, 6.71], [6.227, 0.979, 0.77], [6.36, 2.512, 3.774], [6.232, 7.608, 8.377], [2.325, 1.712, 7.57], [10.171, 1.805, 4.175], [3.035, 4.28, 8.64], [5.022, 2.062, 9.08], [0.296, 4.845, 7.841], [6.792, 10.528, 8.255], [0.955, 2.741, 1.576], [10.547, 7.284, 0.833], [4.515, 6.0, 10.608], [2.101, 3.097, 3.835], [9.624, 9.247, 2.251], [10.657, 5.219, 5.031], [8.528, 3.823, 7.741], [2.652, 8.187, 1.121], [0.828, 9.951, 10.777], [8.467, 8.684, 6.86]], "Sn": [[2.574, 3.992, 1.98], [5.008, 6.035, 4.464], [5.785, 3.774, 2.403]], "Zn": [[3.208, 0.718, 8.842], [2.616, 10.265, 1.289], [9.023, 7.594, 10.487], [8.748, 5.169, 9.107]]}}, "run_times": ["melt and quench on the learned potential PET-MAD-S 1.6 (with VASP's single points, to correct its pressure), 6 runs (102 to 103 atoms): 3,135 to 5,576 s each on 16 vCPUs (AMD EPYC, Intel Xeon).", "r²SCAN+rVV10 relaxation in VASP, 6 runs (102 to 103 atoms): 894 to 4,007 s each on 16 vCPUs (AMD EPYC, Intel Xeon).", "r²SCAN response to a field in VASP, 4 runs (102 to 103 atoms): 2,298 to 3,729 s each on 16 vCPUs (AMD EPYC).", "r²SCAN+rVV10 force constants in VASP, 4 runs (102 to 103 atoms): 1,231 to 4,932 s each on 16 vCPUs (AMD EPYC, Intel Xeon).", "r²SCAN+rVV10 elastic constants in VASP, 6 runs (102 to 103 atoms): 2,611 to 3,530 s each on 16 vCPUs (AMD EPYC, Intel Xeon).", "HSE06 levels in VASP, 4 runs (102 to 103 atoms): 391 to 473 s each on 16 vCPUs (AMD EPYC).", "r²SCAN optical spectrum in VASP, 4 runs (102 to 103 atoms): 1,314 to 2,443 s each on 16 vCPUs (AMD EPYC, Intel Xeon).", "r²SCAN response to a field in VASP (again, by damped steps, as the Born charges had missed their sum rule) (102 atoms): 3,240 s on 16 vCPUs (Intel Xeon)."]}